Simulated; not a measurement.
{"formula": "Al3BC3", "space_group": "P6_3cm", "property": "Bader charges", "method": {"name": "r²SCAN, with Bader's analysis of the density", "program": "our DFT code", "known_error": "In our tests on over 100 crystals, our DFT code's and VASP's mean charges of an element differed by 0.01 e in the median, and by about 0.3 e at most, in perchlorates, where our DFT code's match a calculation with all the electrons."}, "notes": ["Sites are numbered by element in the order of the structure's list, and are given only where an element's atoms differ by 0.05 e or more.", "A Bader charge is not an oxidation state: in a salt it's usually smaller, and in an alloy it also counts how the atoms share the space.", "Our own script averages the atoms' charges, and gives any maximum of the density on a bond between two like atoms of a non-metal or metalloid to those atoms.", "The remaining notes are on the crystal's structure and ground state.", "The gap in r²SCAN is typically 20 to 30% too narrow, by our tests."], "structure": {"cell": {"a": 5.901, "c": 15.854}, "sites": [["Al", "2a", 0, 0, 0], ["Al", "4b", "1/3", "2/3", 0.0288], ["Al", "6c", 0.3201, 0, 0.1442], ["Al", "6c", 0.3474, 0, 0.8894], ["B", "2a", 0, 0, 0.2767], ["B", "4b", "1/3", "2/3", 0.2608], ["C", "2a", 0, 0, 0.186], ["C", "2a", 0, 0, 0.3665], ["C", "4b", "1/3", "2/3", 0.1702], ["C", "4b", "1/3", "2/3", 0.3512], ["C", "6c", 0.3331, 0, 0.0169]], "relaxed_in": "r²SCAN", "starting_structure": "a calculated one from the Alexandria database"}, "values": {"mean_charges_e": {"Al": 2.39, "B": 1.96, "C": -3.05}, "charges_of_unlike_sites_e": {"C1": -2.96, "C2": -3.05, "C3": -3.04, "C4": -2.95, "C5": -3.14}, "mean_basin_volumes_Å3": {"Al": 4.4, "B": 3.9, "C": 20.9}}, "ground_state": {"method": "r²SCAN", "program": "our DFT code", "energy_above_hull_meV_per_atom": 0, "magnetic_order": "none"}, "run_times": {"this_property": ["Our DFT code, r²SCAN single point with Bader charges (42 atoms, 147 k-points): 17 s on 16 vCPUs (AMD EPYC)."]}}